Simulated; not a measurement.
{"formula": "NaNdS2", "space_group": "R-3m", "property": "lattice thermal conductivity", "of": {"temperature_K": 600}, "method": {"name": "the phonons' Boltzmann equation with three-phonon, four-phonon and isotope scattering, and wave-like tunnelling between branches, on forces from r²SCAN", "program": "Our DFT code, phono3py 4.13 and FourPhonon 1.3, with our own scripts for the force constants", "known_error": "In our test of r²SCAN near 300 K on 7 crystals with such strongly damped phonons, it was typically a factor of 1.4 from the measured value, and mostly too low."}, "notes": ["The crystal is taken as perfectly ordered, and any mixing of its elements on one kind of site, as in a solid solution, would usually lower the conductivity, and greatly if their masses differ widely.", "The conductivity is a mean over directions, for the perfect lattice as it is at 0 K, whether or not that survives to this temperature.", "The force constants were fitted to the forces in 108 randomly displaced supercells, with Born charges found by perturbation theory in our DFT code with r²SCAN.", "The strongest bonds set the cubic forces' share, which says little of a loosely held atom.", "The carriers' medians are weighted by the heat that each mode carries, and that of the free path needn't be the product of the other two. These medians follow whichever modes still carry the heat, so more scattering can raise them.", "The carriers' speed along a direction is only its part that way, and the figures that name no direction are of the mean.", "Branches are counted from the lowest at each wavevector.", "The phonons' mesh has 3,249 wavevectors, and a listed mode's share of the heat is that of all its equivalent wavevectors together. The modes nearest Γ also stand for the longer waves that the mesh misses, so their shares, and those of the lowest frequencies, depend on the mesh. The four-phonon rates are sampled at random, so the lifetime and share of a mode that is scattered mostly that way can be far off.", "Tunnelling between branches is in the conductivity, and is left out of the shares of the heat and of the medians.", "The 4f levels of Nd, which scatter phonons and hold heat in a real crystal, are left out.", "Wavevectors q are in the reciprocal axes of the conventional cell.", "Our tests of these vibrations against measurement had no crystal with a partly filled 4f shell in the core.", "The remaining notes are on the crystal's structure and ground state.", "Nd is calculated as trivalent, with its 4f electrons held in the core, so their moment and levels are left out. Its PAW file is pslibrary's, regenerated with an added f projector that was set by agreement with VASP.", "The gap in r²SCAN is usually too narrow, but the 4f levels that are left out, above all Pr's and Tb's, can really lie inside a wide gap, and make the real one narrower still."], "caution": "Some of these results are doubtful; see the notes after them.", "values": {"conductivity_W_per_m_K": 1.6, "conductivity_by_axis_W_per_m_K": {"a": 1.9, "b": 1.9, "c": 0.87}, "isotopically_pure_conductivity_W_per_m_K": 1.6, "conductivity_in_100_nm_grains_W_per_m_K": 1.3, "conductivity_by_axis_within_one_100_nm_grain_W_per_m_K": {"a": 1.7, "b": 1.7, "c": 0.61}, "frequency_below_which_heat_is_carried_in_100_nm_grains_cm-1": {"50%": 71, "90%": 129}, "percent_of_heat_by_the_lowest_three_branches_in_100_nm_grains": 89, "lattice_thermal_diffusivity_mm2_per_s": 0.95, "isochoric_heat_capacity_MJ_per_m3_K": 1.67, "heat_carriers": {"median_free_path_nm": 8.8, "median_speed_km_per_s": 2.4, "median_lifetime_ps": 3.2, "percent_of_heat_capacity_that_carries_half_the_heat": 2.0}, "heat_carriers_along_the_best_direction": {"median_speed_km_per_s": 1.8, "median_lifetime_ps": 3.0, "percent_of_heat_capacity_that_carries_half_the_heat": 1.5}, "heat_carriers_along_the_worst_direction": {"median_speed_km_per_s": 2.0, "median_lifetime_ps": 12, "percent_of_heat_capacity_that_carries_half_the_heat": 0.1}, "frequency_below_which_heat_is_carried_cm-1": {"50%": 65, "90%": 115}, "percent_of_heat_by_frequency_cm-1": {"0 to 20": 9, "20 to 40": 20, "40 to 60": 15, "60 to 80": 19, "80 to 100": 18, "100 to 120": 9, "120 to 140": 2, "140 to 160": 1, "160 to 180": 0, "180 to 200": 1, "over 200": 4}, "percent_of_heat_by_branch": {"1": 18, "2": 33, "3": 39, "4": 2, "5": 1, "6": 0, "7 to 12": 6}, "modes_that_carry_the_most_heat": [{"branch": 3, "at": "q = (1/19, 0, 0)", "equivalent_wavevectors": 6, "frequency_cm-1": 25, "speed_km_per_s": 5.1, "lifetime_ps": 21, "percent_of_heat": 4.9}, {"branch": 3, "at": "q = (0, 0, 1/3)", "equivalent_wavevectors": 2, "frequency_cm-1": 22, "speed_km_per_s": 3.8, "lifetime_ps": 55, "percent_of_heat": 3.1}, {"branch": 1, "at": "q = (1/19, 0, 1/3)", "equivalent_wavevectors": 6, "frequency_cm-1": 19, "speed_km_per_s": 2.5, "lifetime_ps": 54, "percent_of_heat": 3.1}, {"branch": 3, "at": "q = (0, 1/19, 1/3)", "equivalent_wavevectors": 6, "frequency_cm-1": 32, "speed_km_per_s": 4.3, "lifetime_ps": 13, "percent_of_heat": 2.0}, {"branch": 2, "at": "q = (1/19, 0, 1/3)", "equivalent_wavevectors": 6, "frequency_cm-1": 20, "speed_km_per_s": 2.6, "lifetime_ps": 32, "percent_of_heat": 1.9}, {"branch": 2, "at": "q = (1/19, 0, 0)", "equivalent_wavevectors": 6, "frequency_cm-1": 15, "speed_km_per_s": 3.0, "lifetime_ps": 22, "percent_of_heat": 1.7}, {"branch": 1, "at": "q = (0, 1/19, 1/3)", "equivalent_wavevectors": 6, "frequency_cm-1": 20, "speed_km_per_s": 2.6, "lifetime_ps": 27, "percent_of_heat": 1.6}, {"branch": 2, "at": "q = (2/19, 0, 1/3)", "equivalent_wavevectors": 6, "frequency_cm-1": 31, "speed_km_per_s": 2.6, "lifetime_ps": 33, "percent_of_heat": 1.5}], "heat_capacity_weighted_anharmonic_linewidth_percent_of_frequency": 6.8, "that_linewidth_without_four_phonon_scattering_percent": 4.0, "cubic_forces_at_classical_thermal_displacements_percent_of_harmonic": 29, "four_phonon_percent_of_heat_carrying_phonons_scattering": 18, "tunnelling_percent_of_conductivity": 9}, "structure": {"cell": {"a": 4.123, "c": 19.941}, "sites": [["Na", "3a", 0, 0, 0], ["Nd", "3b", 0, 0, 0.5], ["S", "6c", 0, 0, 0.2452]], "relaxed_in": "r²SCAN", "starting_structure": "a calculated one from the Materials Project"}, "ground_state": {"method": "r²SCAN", "program": "our DFT code", "energy_above_hull_meV_per_atom": 0, "magnetic_order_without_4f_moments": "none"}, "notes_on_the_results": {"notes": ["The conductivity would be 24% higher without four-phonon scattering, and unchanged in the relaxation-time approximation.", "Our own correction for the longest sound waves, which phono3py's mesh samples poorly, gives 8% of the conductivity.", "The grains' walls are taken to scatter every phonon. The conductivity in grains includes 0.14 W/(m K) of tunnelling, which was calculated again with the walls' scattering added to the modes' widths. The values by axis within one grain include tunnelling.", "Tunnelling isn't calculated again for the mean values without four-phonon scattering and with one isotope of each element, but is held at 0.14 W/(m K).", "By the fitted force constants, the lowest optical mode at Γ is 115 cm⁻¹, moving the atoms mostly perpendicular to c, with 77% of its kinetic energy on Na and 21% on Nd; and the lowest mode of the waves that double the cell, at q = (0, 0, 3/2), is 41 cm⁻¹, moving the atoms mostly perpendicular to c, with 78% of its kinetic energy on Nd and 22% on S. A mode can be low because its atoms are heavy, so these shares needn't show which atom is held most loosely.", "At 600 K its phonons are strongly damped. Heat then also shifts their frequencies, which is left out, and can change the value by a third or more.", "A separate calculation of its harmonic spectrum, by frozen waves, found no imaginary mode at its own wavevectors.", "The remaining notes are on the crystal's structure and ground state.", "Only estimates put some other structures of this formula higher, so one may still be lower. They rest partly on a stored DFT result in VASP's r²SCAN, shifted by a fit to the scale of our DFT code's r²SCAN, and partly on a structure that a learned potential relaxed, and DFT didn't."]}, "run_times": {"this_property": ["Drawing of randomly displaced supercells: 1 s on 4 vCPUs (Intel Xeon).", "Our DFT code, r²SCAN single point, 16 runs: from 9 s (32 atoms, 12 k-points) to 18 s (32 atoms, 24 k-points) on 16 vCPUs (AMD EPYC), summing to 3.2 min.", "Our DFT code, r²SCAN single point, 96 runs: from 7 s (16 atoms, 2×2×2 k-mesh) to 34 s (24 atoms, 16 k-points) on 4 vCPUs, summing to 27 min.", "Our DFT code, r²SCAN DFPT permittivity and Born charges with their ground state (4 atoms, 108 k-points, 256-point k-mesh for the field's response in a reduced basis, 400-point k-mesh for the sum of the electric susceptibility): 75 s on 4 vCPUs (AMD EPYC).", "phono3py and FourPhonon, phonon Boltzmann transport with three-phonon scattering and randomly sampled four-phonon processes, after a fit of force constants to given forces (4 atoms, 3,249 three-phonon q-points): 2.8 min on 16 vCPUs (AMD EPYC).", "Together these used 3.5 vCPU-hours."]}}